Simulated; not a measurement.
{"formula": "Ba3MgGeN4", "space_group": "Pnna", "property": "band gap under pressure", "method": {"name": "r²SCAN, from cells of slightly less and more volume with the shape and atoms relaxed, at 0 K", "program": "dft", "known_error": "In our tests of r²SCAN on nine mostly stiff crystals without moments, the gap's dE/d ln V was on average 1.0 eV from the measured one and its dE/dP 7 meV per GPa, though a soft crystal's error per GPa can be many times that."}, "notes": ["The remaining notes are on the crystal's structure and ground state.", "The gap in r²SCAN is typically 20 to 30% too narrow, by our tests."], "values": {"gap_slope_with_pressure_meV_per_GPa": 54.7, "gap_slope_with_log_volume_eV": -3.84, "least_direct_gap_slope_with_log_volume_eV": -3.38, "hydrostatic_bulk_modulus_GPa": 70.2}, "structure": {"cell": {"a": 6.217, "b": 10.576, "c": 10.141}, "sites": [["Ba", "4c", 0.25, 0, 0.0904], ["Ba", "8e", 0.1147, 0.1558, 0.41], ["Mg", "4d", 0.6618, 0.25, 0.25], ["Ge", "4c", 0.25, 0, 0.7666], ["N", "8e", 0.0282, 0.0838, 0.6661], ["N", "8e", 0.1315, 0.6352, 0.6334]], "relaxed_in": "r²SCAN", "starting_structure": "a calculated one from the Materials Project"}, "ground_state": {"method": "r²SCAN", "program": "dft", "energy_above_hull_meV_per_atom": 0, "band_gap_eV": 1.83, "magnetic_order": "none"}, "notes_on_the_results": {"notes": ["With 2% less and more volume (steps of 0.02 in ln V), and the shape and atoms relaxed, the pressure changes by +1.47 and −1.33 GPa, which is a bulk modulus of 70.2 GPa. Each 1% of volume changes a by 0.23%, b by 0.32% and c by 0.45%.", "The r²SCAN gap changes by +77 meV when squeezed and by −77 meV when stretched, so dE/d ln V is −3.84 eV and dE/dP is 54.7 meV per GPa.", "The least direct gap changes by +67 meV when squeezed and by −68 meV when stretched, so its dE/d ln V is −3.38 eV and its dE/dP is 48.1 meV per GPa."]}, "run_times": {"this_property": ["r²SCAN relaxation in a fixed cell, 6 runs (36 atoms, 60 k-points): from 23 s (2 steps) to 1.9 min (5 steps) on 16 vCPUs, summing to 4.9 min.", "r²SCAN single point with band energies, 3 runs (36 atoms, 16 k-points, bands at 70 k-points): 30 to 52 s each on 16 vCPUs (AMD EPYC), summing to 1.9 min.", "Together these used 1.8 vCPU-hours."]}}